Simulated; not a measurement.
{"formula": "AgH3C5O3S", "space_group": "P-1", "property": "refractive index and optical absorption", "method": {"name": "r²SCAN by independent particles, moved to HSE06's gap, without excitons, local fields, phonons or spin–orbit coupling", "program": "dft", "known_error": "In our tests on 54 crystals with direct gaps over 1.2 eV, it missed the refractive index measured below the gap by 3% on average, while Abbe numbers were about a quarter too high, and absorption near the edge was often only half the measured."}, "notes": ["Local fields, which are strong in a molecule or a molecular ion, would lower the index most along its bonds, and can halve the birefringence, though they hardly changed a carbonate's.", "The onsets share the error of HSE06's gap. In our tests on 80 compounds of Cu or Ag, HSE06 missed the measured gap by 0.35 eV on average, and was usually too narrow.", "Coordinates of k are in the reciprocal axes of the conventional cell.", "The remaining notes are on the crystal's structure and ground state.", "r²SCAN puts Cu's and Ag's filled d levels too high, so such a compound's gap is typically 0.6 to 1.1 eV too narrow, and can close."], "values": {"refractive_index_at_long_wavelengths": 1.9, "electronic_permittivity": 3.6, "refractive_index_at_589_nm": 1.97, "refractive_index_at_589_nm_by_polarisation": {"at 29° from a": 1.73, "at 41° from b": 2.01, "at 58° from b": 2.14}, "birefringence_at_long_wavelengths": 0.334, "birefringence_at_589_nm": 0.408, "abbe_number": 16, "onset_of_direct_absorption_at_1_per_μm_eV": 3.81, "onset_above_band_gap_eV": 0.1, "onset_of_direct_absorption_at_10_per_μm_eV": 3.83, "direct_absorption_at_589_nm_per_μm": 0, "efficiency_of_an_ideal_solar_cell_0.5_μm_thick_by_direct_absorption_percent": 0.2}, "structure": {"cell": {"a": 5.16, "b": 7.613, "c": 7.702, "alpha": 94.37, "beta": 106.73, "gamma": 94}, "sites": [["Ag", "2i", 0.205, 0.2636, 0.4026], ["H", "2i", 0.3083, 0.4316, 0.9767], ["H", "2i", 0.4026, 0.7066, 0.763], ["H", "2i", 0.4575, -0.0069, 0.2986], ["C", "2i", 0.0156, 0.2096, 0.8893], ["C", "2i", 0.0781, 0.9619, 0.0782], ["C", "2i", 0.2453, 0.3016, 1.0053], ["C", "2i", 0.3219, 0.0576, 0.1932], ["C", "2i", 0.4027, 0.2258, 0.1576], ["O", "2i", -0.0045, 0.5224, 0.3002], ["O", "2i", 0.1302, 0.8173, 0.4638], ["O", "2i", 0.432, 0.6797, 0.3145], ["S", "2i", 0.1493, 0.6937, 0.3122]], "relaxed_in": "r²SCAN", "starting_structure": "a measured one from the Crystallography Open Database"}, "ground_state": {"method": "r²SCAN", "program": "dft", "energy_above_hull_meV_per_atom": 251, "magnetic_order": "none"}, "notes_on_the_results": {"notes": ["Every transition is moved up by 0.85 eV, which makes the least direct gap 3.81 eV, as in HSE06. The band gap in HSE06 is 3.71 eV, and without phonons nothing is absorbed between the two.", "The transition across r²SCAN's least direct gap, at the zone-boundary point k = (0, 0.5, 0), is weak: its Kane energy 2|p|²/m is 0.54 eV, as a mean over polarisations. The first transition at that point whose mean Kane energy is 1 eV or more lies 0.50 eV higher. But absorption is strong just above that gap, so the transition across the least direct gap doesn't describe the edge.", "Some polarisation reaches 1 per μm at 3.81 eV, and at 4.53 eV all of them do, a spread of 0.72 eV. The first polarisation lies at 44° from b and the last at 26° from a, 83° apart.", "Up to 11 eV, the mean ε₂, smoothed, has peaks of 4.2 at 4.3 eV, 4.1 at 4.8 eV and 2.3 at 6.0 eV."]}, "run_times": {"this_property": ["HSE06 single point with band energies (26 atoms, 40 k-points, bands at 5 k-points): 34 s on 16 vCPUs (AMD EPYC).", "r²SCAN single point with independent-particle optics, 2 runs (26 atoms, 72 k-points): 13 s (1 k-point for the optics, 38 empty bands) and 3.4 min (68 empty bands) on 16 vCPUs (AMD EPYC).", "Together these used 67 vCPU-minutes."]}}